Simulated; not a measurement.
{"series": "on several surfaces: first ZrCp(NMe₂)₃ binds at X–H and loses NMe₂ as HNMe₂; and in this step O₃ adds across a C–C bond of the grafted group's Cp", "what_changes": "the surface", "about": "These values are gathered from the members' own records, and the series may have further members that aren't given here. A pair of members is compared in the methods that have both. The methods disagree on it if two put it in opposite orders, each by more than any stated margin, and it's otherwise too close to tell if one is within that margin. Signs are counted likewise. A percentage is null where the mean size is within the margin. Agreement between methods doesn't show that they're right.", "quantities": [{"quantity": "the barrier from the lowest earlier minimum on the surface to the saddle, in eV", "methods_and_checks": [{"for": ["hydroxylated monoclinic ZrO₂(-111), with 4.5 bridging OH per nm²"], "about": "Plane-wave PAW DFT on slabs in the DFT code, with no zero-point terms. A learned potential proposed the structures, r²SCAN+rVV10 converged them, and any other method is a single point on those. This sort of step hasn't been checked against measurements. Where 17 of our saddles' energies from the gas were set against experiments, mostly for small molecules on silicon and metals, r²SCAN+rVV10 was off by 0.38 eV on average (70% of their mean size), and too low in 16. On the same structures the error was 0.30 eV (55%) in rev-vdW-DF2, 0.28 eV (51%) in RPBE. RPBE has no dispersion term, so can put a state that dispersion binds, as it does a large adsorbed molecule, far too high. The methods' agreement is therefore also counted without it."}, {"for": ["α-cristobalite SiO₂(101) with 4.9 single silanols per nm²"], "about": "Plane-wave PAW DFT on slabs in the DFT code, with no zero-point terms. A learned potential proposed the structures, r²SCAN+rVV10 converged them, and any other method is a single point on those. This sort of step hasn't been checked against measurements. Where 17 of our saddles' energies from the gas were set against experiments, mostly for small molecules on silicon and metals, r²SCAN+rVV10 was off by 0.38 eV on average (70% of their mean size), and too low in 16. On the same structures the error was 0.30 eV (55%) in rev-vdW-DF2, 0.28 eV (51%) in RPBE. RPBE has no dispersion term, so can put a state that dispersion binds, as it does a large adsorbed molecule, far too high. The methods' agreement is therefore also counted without it. A value “on a cluster” is a hybrid's on the slab, corrected to the named method on a cluster that is cut from it, and so isn't independent of that hybrid's."}], "members": [{"member": "hydroxylated monoclinic ZrO₂(-111), with 4.5 bridging OH per nm²", "note": "Its own record lists a doubt.", "r²SCAN+rVV10": 1.5, "HSE06-D3(BJ)": 1.47, "rev-vdW-DF2": 1.1, "RPBE": 0.73}, {"member": "α-cristobalite SiO₂(101) with 4.9 single silanols per nm²", "note": "Its own record lists a doubt.", "r²SCAN+rVV10": 0.71, "HSE06-D3(BJ)": 0.95, "rev-vdW-DF2": 0.49, "RPBE": 0.75}], "agreement": {"margin": 0.03, "all methods but RPBE": {"on_each_member's_sign": {"agree": 2, "disagree": 0}, "on_each_pair's_order": {"agree": 1, "disagree": 0}}, "all methods": {"on_each_member's_sign": {"agree": 2, "disagree": 0}, "on_each_pair's_order": {"agree": 0, "disagree": 0, "too_close_to_tell": 1}}, "HSE06-D3(BJ) against r²SCAN+rVV10": {"on_each_member's_sign": {"agree": 2, "disagree": 0}, "on_each_pair's_order": {"agree": 1, "disagree": 0}, "mean_difference": 0.105, "mean_absolute_difference_as_percent_of_the_mean_size": 12.2, "mean_absolute_difference_in_changes_between_members_as_percent_of_their_mean_size": 34.2}, "rev-vdW-DF2 against r²SCAN+rVV10": {"on_each_member's_sign": {"agree": 2, "disagree": 0}, "on_each_pair's_order": {"agree": 1, "disagree": 0}, "mean_difference": -0.31, "mean_absolute_difference_as_percent_of_the_mean_size": 28.1, "mean_absolute_difference_in_changes_between_members_as_percent_of_their_mean_size": 22.8}, "RPBE against r²SCAN+rVV10": {"on_each_member's_sign": {"agree": 2, "disagree": 0}, "on_each_pair's_order": {"agree": 0, "disagree": 0, "too_close_to_tell": 1}, "mean_difference": -0.365, "mean_absolute_difference_as_percent_of_the_mean_size": 36.7, "mean_absolute_difference_in_changes_between_members_as_percent_of_their_mean_size": 102.5}}}, {"quantity": "the largest rise on the whole way from the reactants to the products, any desorption included, in eV", "methods_and_checks": [{"for": ["hydroxylated monoclinic ZrO₂(-111), with 4.5 bridging OH per nm²"], "about": "Plane-wave PAW DFT on slabs in the DFT code, with no zero-point terms. A learned potential proposed the structures, r²SCAN+rVV10 converged them, and any other method is a single point on those. This sort of step hasn't been checked against measurements. Where 17 of our saddles' energies from the gas were set against experiments, mostly for small molecules on silicon and metals, r²SCAN+rVV10 was off by 0.38 eV on average (70% of their mean size), and too low in 16. On the same structures the error was 0.30 eV (55%) in rev-vdW-DF2, 0.28 eV (51%) in RPBE. RPBE has no dispersion term, so can put a state that dispersion binds, as it does a large adsorbed molecule, far too high. The methods' agreement is therefore also counted without it."}, {"for": ["α-cristobalite SiO₂(101) with 4.9 single silanols per nm²"], "about": "Plane-wave PAW DFT on slabs in the DFT code, with no zero-point terms. A learned potential proposed the structures, r²SCAN+rVV10 converged them, and any other method is a single point on those. This sort of step hasn't been checked against measurements. Where 17 of our saddles' energies from the gas were set against experiments, mostly for small molecules on silicon and metals, r²SCAN+rVV10 was off by 0.38 eV on average (70% of their mean size), and too low in 16. On the same structures the error was 0.30 eV (55%) in rev-vdW-DF2, 0.28 eV (51%) in RPBE. RPBE has no dispersion term, so can put a state that dispersion binds, as it does a large adsorbed molecule, far too high. The methods' agreement is therefore also counted without it. A value “on a cluster” is a hybrid's on the slab, corrected to the named method on a cluster that is cut from it, and so isn't independent of that hybrid's."}], "members": [{"member": "hydroxylated monoclinic ZrO₂(-111), with 4.5 bridging OH per nm²", "note": "Its own record lists a doubt.", "r²SCAN+rVV10": 1.5, "HSE06-D3(BJ)": 1.47, "rev-vdW-DF2": 1.1, "RPBE": 0.73}, {"member": "α-cristobalite SiO₂(101) with 4.9 single silanols per nm²", "note": "Its own record lists a doubt.", "r²SCAN+rVV10": 0.71, "HSE06-D3(BJ)": 0.95, "rev-vdW-DF2": 0.49, "RPBE": 0.75}], "agreement": {"margin": 0.03, "all methods but RPBE": {"on_each_member's_sign": {"agree": 2, "disagree": 0}, "on_each_pair's_order": {"agree": 1, "disagree": 0}}, "all methods": {"on_each_member's_sign": {"agree": 2, "disagree": 0}, "on_each_pair's_order": {"agree": 0, "disagree": 0, "too_close_to_tell": 1}}, "HSE06-D3(BJ) against r²SCAN+rVV10": {"on_each_member's_sign": {"agree": 2, "disagree": 0}, "on_each_pair's_order": {"agree": 1, "disagree": 0}, "mean_difference": 0.105, "mean_absolute_difference_as_percent_of_the_mean_size": 12.2, "mean_absolute_difference_in_changes_between_members_as_percent_of_their_mean_size": 34.2}, "rev-vdW-DF2 against r²SCAN+rVV10": {"on_each_member's_sign": {"agree": 2, "disagree": 0}, "on_each_pair's_order": {"agree": 1, "disagree": 0}, "mean_difference": -0.31, "mean_absolute_difference_as_percent_of_the_mean_size": 28.1, "mean_absolute_difference_in_changes_between_members_as_percent_of_their_mean_size": 22.8}, "RPBE against r²SCAN+rVV10": {"on_each_member's_sign": {"agree": 2, "disagree": 0}, "on_each_pair's_order": {"agree": 0, "disagree": 0, "too_close_to_tell": 1}, "mean_difference": -0.365, "mean_absolute_difference_as_percent_of_the_mean_size": 36.7, "mean_absolute_difference_in_changes_between_members_as_percent_of_their_mean_size": 102.5}}}, {"quantity": "the saddle's energy from the gas, in eV", "methods_and_checks": [{"for": ["hydroxylated monoclinic ZrO₂(-111), with 4.5 bridging OH per nm²"], "about": "Plane-wave PAW DFT on slabs in the DFT code, with no zero-point terms. A learned potential proposed the structures, r²SCAN+rVV10 converged them, and any other method is a single point on those. This sort of step hasn't been checked against measurements. Where 17 of our saddles' energies from the gas were set against experiments, mostly for small molecules on silicon and metals, r²SCAN+rVV10 was off by 0.38 eV on average (70% of their mean size), and too low in 16. On the same structures the error was 0.30 eV (55%) in rev-vdW-DF2, 0.28 eV (51%) in RPBE. RPBE has no dispersion term, so can put a state that dispersion binds, as it does a large adsorbed molecule, far too high. The methods' agreement is therefore also counted without it."}, {"for": ["α-cristobalite SiO₂(101) with 4.9 single silanols per nm²"], "about": "Plane-wave PAW DFT on slabs in the DFT code, with no zero-point terms. A learned potential proposed the structures, r²SCAN+rVV10 converged them, and any other method is a single point on those. This sort of step hasn't been checked against measurements. Where 17 of our saddles' energies from the gas were set against experiments, mostly for small molecules on silicon and metals, r²SCAN+rVV10 was off by 0.38 eV on average (70% of their mean size), and too low in 16. On the same structures the error was 0.30 eV (55%) in rev-vdW-DF2, 0.28 eV (51%) in RPBE. RPBE has no dispersion term, so can put a state that dispersion binds, as it does a large adsorbed molecule, far too high. The methods' agreement is therefore also counted without it. A value “on a cluster” is a hybrid's on the slab, corrected to the named method on a cluster that is cut from it, and so isn't independent of that hybrid's."}], "members": [{"member": "hydroxylated monoclinic ZrO₂(-111), with 4.5 bridging OH per nm²", "note": "Its own record lists a doubt.", "r²SCAN+rVV10": -0.03, "HSE06-D3(BJ)": 0.33, "rev-vdW-DF2": -0.02, "RPBE": 0.43}, {"member": "α-cristobalite SiO₂(101) with 4.9 single silanols per nm²", "note": "Its own record lists a doubt.", "r²SCAN+rVV10": -0.23, "HSE06-D3(BJ)": 0.18, "rev-vdW-DF2": -0.21, "RPBE": 0.4}], "agreement": {"margin": 0.03, "all methods but RPBE": {"on_each_member's_sign": {"agree": 0, "disagree": 1, "too_close_to_tell": 1}, "on_each_pair's_order": {"agree": 1, "disagree": 0}}, "all methods": {"on_each_member's_sign": {"agree": 0, "disagree": 1, "too_close_to_tell": 1}, "on_each_pair's_order": {"agree": 0, "disagree": 0, "too_close_to_tell": 1}}, "HSE06-D3(BJ) against r²SCAN+rVV10": {"on_each_member's_sign": {"agree": 0, "disagree": 1, "too_close_to_tell": 1}, "on_each_pair's_order": {"agree": 1, "disagree": 0}, "mean_difference": 0.385, "mean_absolute_difference_as_percent_of_the_mean_size": 296.2, "mean_absolute_difference_in_changes_between_members_as_percent_of_their_mean_size": 25.0}, "rev-vdW-DF2 against r²SCAN+rVV10": {"on_each_member's_sign": {"agree": 1, "disagree": 0, "too_close_to_tell": 1}, "on_each_pair's_order": {"agree": 1, "disagree": 0}, "mean_difference": 0.015, "mean_absolute_difference_as_percent_of_the_mean_size": 11.5, "mean_absolute_difference_in_changes_between_members_as_percent_of_their_mean_size": 5.0}, "RPBE against r²SCAN+rVV10": {"on_each_member's_sign": {"agree": 0, "disagree": 1, "too_close_to_tell": 1}, "on_each_pair's_order": {"agree": 0, "disagree": 0, "too_close_to_tell": 1}, "mean_difference": 0.545, "mean_absolute_difference_as_percent_of_the_mean_size": 419.2, "mean_absolute_difference_in_changes_between_members_as_percent_of_their_mean_size": 85.0}}}, {"quantity": "the adsorption energy, in eV", "methods_and_checks": [{"for": ["hydroxylated monoclinic ZrO₂(-111), with 4.5 bridging OH per nm²"], "about": "Plane-wave PAW DFT on slabs in the DFT code, with no zero-point terms. A learned potential proposed the structures, r²SCAN+rVV10 converged them, and any other method is a single point on those. This sort of step hasn't been checked against measurements. Where 17 of our saddles' energies from the gas were set against experiments, mostly for small molecules on silicon and metals, r²SCAN+rVV10 was off by 0.38 eV on average (70% of their mean size), and too low in 16. On the same structures the error was 0.30 eV (55%) in rev-vdW-DF2, 0.28 eV (51%) in RPBE. RPBE has no dispersion term, so can put a state that dispersion binds, as it does a large adsorbed molecule, far too high. The methods' agreement is therefore also counted without it."}, {"for": ["α-cristobalite SiO₂(101) with 4.9 single silanols per nm²"], "about": "Plane-wave PAW DFT on slabs in the DFT code, with no zero-point terms. A learned potential proposed the structures, r²SCAN+rVV10 converged them, and any other method is a single point on those. This sort of step hasn't been checked against measurements. Where 17 of our saddles' energies from the gas were set against experiments, mostly for small molecules on silicon and metals, r²SCAN+rVV10 was off by 0.38 eV on average (70% of their mean size), and too low in 16. On the same structures the error was 0.30 eV (55%) in rev-vdW-DF2, 0.28 eV (51%) in RPBE. RPBE has no dispersion term, so can put a state that dispersion binds, as it does a large adsorbed molecule, far too high. The methods' agreement is therefore also counted without it. A value “on a cluster” is a hybrid's on the slab, corrected to the named method on a cluster that is cut from it, and so isn't independent of that hybrid's."}], "members": [{"member": "hydroxylated monoclinic ZrO₂(-111), with 4.5 bridging OH per nm²", "note": "Its own record lists a doubt. In its adsorbed state the surface is already a radical, so the gas has begun to react.", "r²SCAN+rVV10": -1.53, "HSE06-D3(BJ)": -1.13, "rev-vdW-DF2": -1.12, "RPBE": -0.29}, {"member": "α-cristobalite SiO₂(101) with 4.9 single silanols per nm²", "note": "Its own record lists a doubt. In its adsorbed state the surface is already a radical, so the gas has begun to react.", "r²SCAN+rVV10": -0.93, "HSE06-D3(BJ)": -0.77, "rev-vdW-DF2": -0.7, "RPBE": -0.35}], "agreement": {"margin": 0.03, "all methods but RPBE": {"on_each_member's_sign": {"agree": 2, "disagree": 0}, "on_each_pair's_order": {"agree": 1, "disagree": 0}}, "all methods": {"on_each_member's_sign": {"agree": 2, "disagree": 0}, "on_each_pair's_order": {"agree": 0, "disagree": 1}}, "HSE06-D3(BJ) against r²SCAN+rVV10": {"on_each_member's_sign": {"agree": 2, "disagree": 0}, "on_each_pair's_order": {"agree": 1, "disagree": 0}, "mean_difference": 0.28, "mean_absolute_difference_as_percent_of_the_mean_size": 22.8, "mean_absolute_difference_in_changes_between_members_as_percent_of_their_mean_size": 40.0}, "rev-vdW-DF2 against r²SCAN+rVV10": {"on_each_member's_sign": {"agree": 2, "disagree": 0}, "on_each_pair's_order": {"agree": 1, "disagree": 0}, "mean_difference": 0.32, "mean_absolute_difference_as_percent_of_the_mean_size": 26.0, "mean_absolute_difference_in_changes_between_members_as_percent_of_their_mean_size": 30.0}, "RPBE against r²SCAN+rVV10": {"on_each_member's_sign": {"agree": 2, "disagree": 0}, "on_each_pair's_order": {"agree": 0, "disagree": 1}, "mean_difference": 0.91, "mean_absolute_difference_as_percent_of_the_mean_size": 74.0, "mean_absolute_difference_in_changes_between_members_as_percent_of_their_mean_size": 110.0}}}, {"quantity": "the reaction energy, in eV", "methods_and_checks": [{"for": ["hydroxylated monoclinic ZrO₂(-111), with 4.5 bridging OH per nm²"], "about": "Plane-wave PAW DFT on slabs in the DFT code, with no zero-point terms. A learned potential proposed the structures, r²SCAN+rVV10 converged them, and any other method is a single point on those. This sort of step hasn't been checked against measurements. Where 17 of our saddles' energies from the gas were set against experiments, mostly for small molecules on silicon and metals, r²SCAN+rVV10 was off by 0.38 eV on average (70% of their mean size), and too low in 16. On the same structures the error was 0.30 eV (55%) in rev-vdW-DF2, 0.28 eV (51%) in RPBE. RPBE has no dispersion term, so can put a state that dispersion binds, as it does a large adsorbed molecule, far too high. The methods' agreement is therefore also counted without it."}, {"for": ["α-cristobalite SiO₂(101) with 4.9 single silanols per nm²"], "about": "Plane-wave PAW DFT on slabs in the DFT code, with no zero-point terms. A learned potential proposed the structures, r²SCAN+rVV10 converged them, and any other method is a single point on those. This sort of step hasn't been checked against measurements. Where 17 of our saddles' energies from the gas were set against experiments, mostly for small molecules on silicon and metals, r²SCAN+rVV10 was off by 0.38 eV on average (70% of their mean size), and too low in 16. On the same structures the error was 0.30 eV (55%) in rev-vdW-DF2, 0.28 eV (51%) in RPBE. RPBE has no dispersion term, so can put a state that dispersion binds, as it does a large adsorbed molecule, far too high. The methods' agreement is therefore also counted without it. A value “on a cluster” is a hybrid's on the slab, corrected to the named method on a cluster that is cut from it, and so isn't independent of that hybrid's."}], "members": [{"member": "hydroxylated monoclinic ZrO₂(-111), with 4.5 bridging OH per nm²", "note": "Its own record lists a doubt.", "r²SCAN+rVV10": -1.16, "HSE06-D3(BJ)": -1.19, "rev-vdW-DF2": -0.96, "RPBE": -0.37}, {"member": "α-cristobalite SiO₂(101) with 4.9 single silanols per nm²", "note": "Its own record lists a doubt.", "r²SCAN+rVV10": -0.88, "HSE06-D3(BJ)": -0.86, "rev-vdW-DF2": -0.68, "RPBE": 0.01}], "agreement": {"margin": 0.03, "all methods but RPBE": {"on_each_member's_sign": {"agree": 2, "disagree": 0}, "on_each_pair's_order": {"agree": 1, "disagree": 0}}, "all methods": {"on_each_member's_sign": {"agree": 1, "disagree": 0, "too_close_to_tell": 1}, "on_each_pair's_order": {"agree": 1, "disagree": 0}}, "HSE06-D3(BJ) against r²SCAN+rVV10": {"on_each_member's_sign": {"agree": 2, "disagree": 0}, "on_each_pair's_order": {"agree": 1, "disagree": 0}, "mean_difference": -0.005, "mean_absolute_difference_as_percent_of_the_mean_size": 2.5, "mean_absolute_difference_in_changes_between_members_as_percent_of_their_mean_size": 17.9}, "rev-vdW-DF2 against r²SCAN+rVV10": {"on_each_member's_sign": {"agree": 2, "disagree": 0}, "on_each_pair's_order": {"agree": 1, "disagree": 0}, "mean_difference": 0.2, "mean_absolute_difference_as_percent_of_the_mean_size": 19.6, "mean_absolute_difference_in_changes_between_members_as_percent_of_their_mean_size": 0.0}, "RPBE against r²SCAN+rVV10": {"on_each_member's_sign": {"agree": 1, "disagree": 0, "too_close_to_tell": 1}, "on_each_pair's_order": {"agree": 1, "disagree": 0}, "mean_difference": 0.84, "mean_absolute_difference_as_percent_of_the_mean_size": 82.4, "mean_absolute_difference_in_changes_between_members_as_percent_of_their_mean_size": 35.7}}}]}